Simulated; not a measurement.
{"material": "P6₄22 TaSi₂(10-10) on Pnma Ir₂Si(001)", "family": "joints between two conductors", "design": {"substrate": "Ir2Si", "film": "TaSi2", "fit": 1}, "method": "One abrupt interface between two stoichiometric slabs in vacuum, at 0 K, with the film strained to the substrate. Indices are on the axes of each space group's standard setting. Each crystal was relaxed beforehand in r²SCAN+rVV10 in VASP. The learned potential PET-MAD ranked its faces and endings, and with D3 chose the arrangement, and but for magnetic metals and some other magnets set the film's thinning and inner displacements and each slab's far face, which DFT holds as they are. r²SCAN+rVV10 in our DFT code (PAW, 480 eV, dipole correction) relaxed up to 6 Å on each side of the interface, and the same atoms of each slab alone, for up to three pairs of endings. The values are those of the pair with the highest work of separation less the cost of its two cuts, which is the potential's less what the bare slabs gain in DFT.", "check_against_measurements": {"summary": "The works were compared with published values for 30 pairs. The 6 pairs of solid elements, whose values rest on estimated surface energies, were 0.27 J/m² off (root mean square), but the 24 of a metal on a carbide, nitride or boride, mostly measured as liquid drops and then raised by 28% (the median by which the solid metals' calculated surface energies exceed their liquids' measured surface tensions), were 1.3 J/m² too high on average, and their differences hardly beat predicting none (1.15 against 1.26 J/m²). The work functions of 41 faces, nearly all of elements, were 0.31 eV off, and 0.11 eV too low on average. Works between other compounds, and the distance, are unchecked. About a fifth of the library was added after this comparison: most of its magnets, ordered alloys and semimetals, every crystal of over 24 atoms, and those with Pr, Nd or a noble gas.", "properties": {"work of separation": {"bar": "missed, with an error in a change of 1.18 J/m², against a bar of 0.45 and 1.44 for predicting no change", "least_change_taken_as_resolved": "1.45 J/m²"}, "contact potential": {"bar": "missed, with an error in a change of 0.41 eV, against a bar of 0.30 and 0.82 for predicting no change", "least_change_taken_as_resolved": "0.45 eV"}}}, "warnings": ["Nothing tests how far the two crystals would react in time, or whether this interface could be grown. Other faces, endings or oxygen contents can give very different values."], "caution": "Some of these results are doubtful; see the notes after them.", "substrate": {"formula": "Ir2Si", "space_group": "Pnma", "lattice_lengths_A": [5.265, 3.976, 7.646], "face": "(001)", "cells_in_the_ending": 1, "outer_planes_before_relaxing": "IrSi, Ir at 1.0 Å, Ir at 1.7 Å, IrSi at 2.6 Å", "on_the_relaxed_bare_face": "each element's outermost atom lies at a depth of 0.0 Å for Ir and 0.1 Å for Si", "bare_work_function_eV": 5.11}, "film": {"formula": "TaSi2", "space_group": "P6_422", "lattice_lengths_A": [4.767, 4.767, 6.553], "face": "(10-10)", "cells_in_the_ending": 1, "outer_planes_before_relaxing": "Ta, Si₂ at 0.7 Å, Si at 1.3 Å, Ta₂ at 2.1 Å", "on_the_relaxed_bare_face": "each element's outermost atom lies at a depth of 0.0 Å for Ta and 0.3 Å for Si", "note": "The lattice lengths are the unstrained crystal's, and the bare levels the strained film's.", "bare_work_function_eV": 3.93}, "fit": "2 cells of TaSi₂(10-10) on 3 of Ir₂Si(001), with [0001] along [1-10], in 62.8 Å² and 126 atoms; the film is strained by +3.5% and −2.8% in the plane and +0.1% along its normal", "values": {"work_of_separation_J_per_m2": 4.42, "shortest_distance_across_A": 2.35, "contact_potential_eV": -1.18}, "standard_errors": {"work_of_separation_J_per_m2": 0.02, "contact_potential_eV": 0.31, "shortest_distance_across_A": 0.02}, "definitions": {"work_of_separation_J_per_m2": "The energy to part the interface into two relaxed slabs, with the film still strained.", "shortest_distance_across_A": "The shortest distance between an atom of the substrate and one of the film.", "contact_potential_eV": "The film's work function less the substrate's, on the bare faces that join.", "standard_errors": "Rough allowances for tied endings, a field in a slab, charge in r²SCAN's bands or a semimetal's gap on the k-mesh. They aren't statistical, and leave out the method's own error."}, "search": ["the learned potential PET-MAD, with D3's dispersion, relaxed 32 placings of 2 pairs of endings, and has a work of separation of 4.43 J/m² for this one", "Ir₂Si ends, before relaxing and in one cell of its face, in IrSi, Ir at 1.0 Å, Ir at 1.7 Å, IrSi at 2.6 Å", "TaSi₂ ends, before relaxing and in one cell of its face, in Ta, Si₂ at 0.7 Å, Si at 1.3 Å, Ta₂ at 2.1 Å", "TaSi₂ is chiral, and the search may have laid it in either hand"], "other_endings": ["in the same DFT with TaSi₂ ending in Si₂, Si at 0.7 Å, Ta₂ at 1.4 Å, Si at 2.2 Å, which ranks 0.06 J/m² behind: contact potential −0.57 eV and work of separation 4.46 J/m², with a bare work function of 4.54 eV for TaSi₂ and Si–Ir nearest across (its joined cell's furthest atom, of Ir, moved 1.65 Å; less sure, for a rearranged joined cell and the start of a reaction or of mixing)", "another pair of endings ties with the first, in this ranking or in the potential's alone, so its values could have come first"], "bonding": "shortest distance across 2.35 Å (Si–Ir, the film's atom first); contacts within 1.17 times their covalent radii and 0.7 Å of both atoms' shortest: Si–Ir 14.3 per nm² at 2.35–2.55 Å, Si–Si 1.6 per nm² at 2.38 Å, Ta–Ir 17.5 per nm² at 2.58–3.07 Å, Ta–Si 4.8 per nm² at 2.73–2.91 Å", "structure": {"cell_A": [[3.976, 5.265, 0.0], [-7.953, 5.265, 0.0], [0.0, 0.0, 40.32]], "symbols": "Ir Si Ir Ir Si Ir Ir Si Ir Ir Si Ir Ir Si Ir Ir Si Ir Ir Si Ir Ir Si Ir Ir Si Ir Ir Si Ir Ir Si Ir Ir Si Ir Ir Si Ir Ir Si Ir Ir Si Ir Ir Si Ir Ir Si Ir Ir Si Ir Ir Si Ir Ir Si Ir Ir Si Ir Ir Si Ir Ir Si Ir Ir Si Ir Si Si Si Ta Ta Si Si Si Ta Si Si Si Ta Ta Si Si Si Ta Si Si Si Ta Ta Si Si Si Ta Si Si Si Ta Ta Si Si Si Ta Si Si Si Ta Ta Si Si Si Ta Si Si Si Ta Ta Si Si Si Ta", "substrate_atoms": 72, "positions_from_the_learned_potential_A": [[-2.98, 6.91, 6.92], [-2.98, 9.32, 7.07], [-0.99, 5.34, 7.68], [-0.99, 8.05, 8.41], [-2.98, 6.83, 9.25], [-2.98, 9.66, 9.49], [-0.99, 6.11, 10.53], [-4.97, 3.7, 10.76], [-2.98, 7.76, 11.54], [-6.96, 5.14, 12.26], [-0.99, 6.35, 13.02], [-4.97, 3.48, 13.23], [-2.98, 7.05, 14.36], [-2.98, 9.45, 14.57], [-0.99, 5.39, 15.33], [-0.99, 8.02, 16.1], [-2.98, 6.84, 16.88], [-3.01, 9.67, 17.06], [-0.98, 6.1, 18.15], [-4.98, 3.75, 18.42], [-2.97, 7.76, 19.24], [-7.03, 5.18, 19.85], [-1.0, 6.6, 20.5], [-4.94, 3.72, 21.0], [1.0, 1.65, 6.92], [1.0, 4.06, 7.07], [-4.97, 5.34, 7.68], [-4.97, 8.05, 8.41], [0.99, 1.56, 9.25], [1.0, 4.4, 9.49], [-4.97, 6.11, 10.53], [-4.97, 8.96, 10.76], [1.0, 2.5, 11.54], [0.99, 5.14, 12.26], [-4.97, 6.35, 13.02], [-4.97, 8.74, 13.23], [0.99, 1.79, 14.36], [0.99, 4.18, 14.57], [-4.97, 5.39, 15.33], [-4.95, 8.04, 16.05], [0.96, 1.57, 16.8], [1.01, 4.41, 17.03], [-5.04, 6.14, 18.04], [-4.95, 9.04, 18.48], [1.01, 2.58, 19.17], [1.04, 5.23, 20.15], [-4.73, 6.25, 20.35], [-5.02, 8.54, 21.12], [1.0, 6.91, 6.92], [-2.98, 4.06, 7.07], [2.99, 5.34, 7.68], [-0.99, 2.78, 8.41], [0.99, 6.83, 9.25], [-2.98, 4.4, 9.49], [-0.99, 0.85, 10.53], [-0.99, 3.7, 10.76], [-2.98, 2.5, 11.54], [-2.98, 5.14, 12.26], [-0.99, 1.08, 13.02], [-0.99, 3.48, 13.23], [0.99, 7.05, 14.36], [-2.98, 4.18, 14.57], [2.98, 5.39, 15.33], [-1.02, 2.77, 16.07], [0.99, 6.82, 16.85], [-3.0, 4.41, 17.1], [-1.02, 0.9, 18.14], [-0.99, 3.7, 18.4], [-2.97, 2.54, 19.3], [-2.76, 5.11, 19.94], [-1.01, 1.35, 20.48], [0.25, 3.06, 21.61], [-0.1, 4.29, 33.4], [3.23, 5.23, 33.4], [-2.41, 3.44, 33.07], [1.92, 3.19, 32.29], [1.2, 6.32, 32.29], [-0.42, 2.12, 31.68], [3.17, 4.97, 30.86], [-0.04, 4.53, 30.86], [-6.39, 6.07, 30.28], [1.82, 3.24, 29.59], [1.3, 6.27, 29.59], [-0.42, 2.13, 29.01], [-0.1, 4.55, 28.21], [3.23, 4.96, 28.22], [-6.39, 6.07, 27.53], [1.21, 6.32, 26.84], [1.92, 3.2, 26.81], [-0.43, 2.13, 26.23], [-0.15, 4.56, 25.48], [3.28, 4.91, 25.53], [-2.4, 3.48, 24.92], [1.86, 3.22, 24.1], [1.24, 6.32, 24.25], [-0.53, 2.01, 23.54], [3.18, 4.97, 22.83], [-0.02, 5.22, 22.41], [-6.48, 6.03, 22.26], [-4.08, 6.92, 33.4], [-0.75, 7.86, 33.4], [-6.39, 6.07, 33.07], [-2.06, 5.82, 32.29], [-2.77, 8.95, 32.29], [-4.4, 4.76, 31.68], [-0.81, 7.61, 30.86], [-4.02, 7.17, 30.86], [-2.41, 3.44, 30.28], [-2.16, 5.88, 29.59], [-2.68, 8.9, 29.59], [-4.4, 4.76, 29.01], [-4.08, 7.18, 28.21], [-0.75, 7.6, 28.22], [-2.42, 3.45, 27.52], [-2.76, 8.95, 26.81], [-2.05, 5.84, 26.8], [-4.4, 4.78, 26.21], [-4.15, 7.24, 25.5], [-0.68, 7.58, 25.55], [-6.4, 6.08, 24.97], [-2.1, 5.88, 24.12], [-2.68, 8.93, 24.1], [-4.38, 4.8, 23.32], [-0.59, 7.63, 22.89], [-4.14, 7.15, 22.85], [-2.29, 3.68, 22.05]], "relaxed_positions_A": [[-2.98, 6.91, 6.92], [-2.98, 9.32, 7.07], [-0.99, 5.34, 7.68], [-0.99, 8.05, 8.41], [-2.98, 6.83, 9.25], [-2.98, 9.66, 9.49], [-0.99, 6.11, 10.53], [-4.97, 3.7, 10.76], [-2.98, 7.76, 11.54], [-6.96, 5.14, 12.26], [-0.99, 6.35, 13.02], [-4.97, 3.48, 13.23], [-2.98, 7.05, 14.36], [-2.98, 9.45, 14.57], [-0.99, 5.39, 15.33], [-0.97, 8.02, 16.08], [-2.99, 6.83, 16.87], [-2.99, 9.65, 17.04], [-1.0, 6.12, 18.09], [-4.96, 3.72, 18.39], [-2.98, 7.74, 19.26], [-7.02, 5.14, 19.84], [-0.85, 6.75, 20.36], [-4.91, 3.78, 20.96], [1.0, 1.65, 6.92], [1.0, 4.06, 7.07], [-4.97, 5.34, 7.68], [-4.97, 8.05, 8.41], [0.99, 1.56, 9.25], [1.0, 4.4, 9.49], [-4.97, 6.11, 10.53], [-4.97, 8.96, 10.76], [1.0, 2.5, 11.54], [0.99, 5.14, 12.26], [-4.97, 6.35, 13.02], [-4.97, 8.74, 13.23], [0.99, 1.79, 14.36], [0.99, 4.18, 14.57], [-4.97, 5.39, 15.33], [-4.96, 8.04, 16.07], [0.99, 1.58, 16.82], [1.03, 4.43, 17.07], [-5.02, 6.11, 18.06], [-4.96, 9.1, 18.53], [1.07, 2.56, 19.21], [1.2, 5.57, 21.21], [-4.6, 6.2, 20.34], [-5.03, 8.45, 21.22], [1.0, 6.91, 6.92], [-2.98, 4.06, 7.07], [2.99, 5.34, 7.68], [-0.99, 2.78, 8.41], [0.99, 6.83, 9.25], [-2.98, 4.4, 9.49], [-0.99, 0.85, 10.53], [-0.99, 3.7, 10.76], [-2.98, 2.5, 11.54], [-2.98, 5.14, 12.26], [-0.99, 1.08, 13.02], [-0.99, 3.48, 13.23], [0.99, 7.05, 14.36], [-2.98, 4.18, 14.57], [2.98, 5.39, 15.33], [-1.0, 2.78, 16.06], [1.02, 6.81, 16.85], [-2.98, 4.38, 17.11], [-0.92, 0.93, 18.12], [-0.9, 3.72, 18.39], [-2.91, 2.51, 19.3], [-2.54, 5.06, 20.08], [-0.8, 1.41, 20.47], [0.2, 3.16, 21.77], [-0.27, 4.19, 33.49], [3.06, 5.13, 33.49], [-2.58, 3.34, 33.15], [1.75, 3.09, 32.38], [1.03, 6.22, 32.38], [-0.59, 2.02, 31.77], [3.0, 4.87, 30.94], [-0.21, 4.43, 30.94], [-6.56, 5.97, 30.36], [1.65, 3.14, 29.67], [1.13, 6.17, 29.67], [-0.59, 2.03, 29.09], [-0.27, 4.45, 28.3], [3.06, 4.86, 28.3], [-6.56, 5.97, 27.6], [1.02, 6.2, 26.85], [1.75, 3.12, 26.86], [-0.6, 2.03, 26.31], [-0.33, 4.46, 25.47], [3.13, 4.83, 25.58], [-2.59, 3.33, 24.98], [1.77, 3.13, 24.15], [1.04, 6.22, 24.12], [-0.59, 1.98, 23.65], [3.0, 5.01, 22.8], [-1.09, 5.13, 22.08], [-6.55, 5.99, 22.24], [-4.25, 6.82, 33.49], [-0.92, 7.76, 33.49], [-6.55, 5.97, 33.15], [-2.23, 5.72, 32.38], [-2.94, 8.85, 32.38], [-4.57, 4.65, 31.77], [-0.98, 7.51, 30.94], [-4.19, 7.07, 30.94], [-2.58, 3.34, 30.36], [-2.33, 5.78, 29.67], [-2.84, 8.8, 29.67], [-4.57, 4.66, 29.09], [-4.25, 7.08, 28.3], [-0.92, 7.5, 28.3], [-2.58, 3.33, 27.59], [-2.95, 8.85, 26.86], [-2.22, 5.73, 26.88], [-4.58, 4.65, 26.3], [-4.31, 7.12, 25.58], [-0.85, 7.47, 25.59], [-6.56, 5.99, 25.02], [-2.32, 5.78, 24.23], [-2.9, 8.85, 24.16], [-4.55, 4.63, 23.34], [-0.98, 7.51, 22.87], [-4.26, 7.0, 22.93], [-2.54, 3.0, 22.01]], "largest_force_eV_per_A": 0.042}, "notes_on_the_results": {"warnings": ["The joined cell has rearranged, moving an atom of Ir in Ir₂Si by 1.5 Å and an atom of Si in TaSi₂ by 1.3 Å, and another search could end elsewhere."]}, "run_times": ["structure search with the learned potential PET-MAD and D3 (126 atoms): 202 s on 16 vCPUs (Intel Xeon).", "r²SCAN+rVV10 relaxation of a slab in our DFT code, 5 runs (54 to 126 atoms): 58 to 1,037 s each on 16 vCPUs (AMD EPYC).", "r²SCAN+rVV10 single point of a slab in our DFT code, 5 runs (54 to 126 atoms): 39 to 394 s each on 16 vCPUs (AMD EPYC, Intel Xeon)."]}